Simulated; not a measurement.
{"formula": "Sc3Mn2Ga9", "space_group": "Immm", "property": "vacancy", "of": {"defect": "Mn vacancy", "charge": 0}, "method": {"name": "r²SCAN supercell, relaxed in a fixed cell", "program": "dft", "known_error": "In 25 pure metals the vacancy's energy was 0.3 eV from the measured one on average and up to 1.1 eV off; no alloy or metallic compound was checked, and of magnetic compounds only two oxides, whose O vacancies were 0.3 and 0.9 eV too high."}, "notes": ["It is in an antiferromagnetic supercell of 84 atoms that repeats every 9.3 Å.", "In the compound the chemical potential of Mn is at most its element's, and wherever it is lower, the vacancy costs less by as much.", "The remaining notes are on the crystal's structure and ground state.", "r²SCAN can give a metal moments that are too large, or that the real one lacks, and can choose the wrong order."], "structure": {"cell": {"a": 4.086, "b": 9.27, "c": 12.279}, "sites": [["Sc", "2a", 0, 0, 0], ["Sc", "4i", 0, 0, 0.2965], ["Mn", "4h", 0, 0.1713, 0.5], ["Ga", "2d", 0.5, 0, 0.5], ["Ga", "8l", 0, 0.2876, 0.1382], ["Ga", "8l", 0, 0.3666, 0.3489]], "relaxed_in": "r²SCAN", "starting_structure": "a guess, made by putting other elements into a known structure and scaling its cell"}, "values": {"formation_energy_with_its_atom_put_in_its_element_eV": 0.74, "the_same_with_no_atom_moved_eV": 1.01, "element_as": "antiferromagnetic δ-Mn (space group Im-3m, lower in r²SCAN than its usual form)", "change_of_net_moment_muB": 3.7}, "ground_state": {"method": "r²SCAN", "program": "dft", "energy_above_hull_meV_per_atom": 13, "magnetic_order": "antiferromagnetic"}, "notes_on_the_results": {"notes": ["Relaxing moves the nearest atoms: 8 Ga by 0.01 to 0.22 Å inwards; 2 Sc by 0.14 Å inwards. The only distance that shortens by 0.4 Å or more, to under 3.6 Å, is Ga–Ga, from 3.71 to 3.25 Å.", "A learned potential (PET-OMat) gave DFT its first guess, and found no other low minimum by pushing the atoms around this vacancy."]}, "run_times": {"this_property": ["The learned potential PET-OMat, relaxations of a supercell with a vacancy (83 atoms, 1 defect position): 51 s on 16 vCPUs (AMD EPYC).", "r²SCAN relaxation in a fixed cell, 2 runs (3×3×3 k-mesh, spin-polarised): 4.7 min (84 atoms, 4 steps) and 6.7 min (83 atoms, 5 steps) on 16 vCPUs (Intel Xeon).", "r²SCAN single point, 4 runs (spin-polarised): from 26 s (28 atoms, 81 k-points) to 14 min (83 atoms, 120 k-points) on 16 vCPUs (Intel Xeon), summing to 21 min.", "Together these used 8.8 vCPU-hours.", "Its runs, timed or not, include those on the perfect crystal, but not any shared ones behind its element's energy."]}}